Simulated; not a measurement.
{"formula": "LaNiRhGaSb", "space_group": "P4/nmm", "property": "plasma frequency and Fermi velocity", "method": {"name": "r²SCAN", "program": "The DFT code and BoltzTraP2 26.3.1", "known_error": "In our tests on 28 metals, its plasma frequencies missed the measured ones by 13% in the median and were mostly too high, most of all in the magnets Fe and FeSn, at 1.7 and 2.6 times the measured."}, "notes": ["BoltzTraP2 interpolated the bands from 270 irreducible k-points. The sums over the Fermi surface are at 300 K, without spin–orbit coupling. The plasma frequency is Drude's, unscreened. All electrons are taken to have one mean free path λ, which isn't calculated. Correlations that make electrons heavier are left out."], "structure": {"origin_choice": 2, "cell": {"a": 4.469, "c": 9.86}, "sites": [["La", "2c", 0.25, 0.25, 0.2377], ["Ni", "2a", 0.75, 0.25, 0], ["Rh", "2c", 0.25, 0.25, 0.6043], ["Ga", "2b", 0.75, 0.25, 0.5], ["Sb", "2c", 0.25, 0.25, 0.8699]], "relaxed_in": "r²SCAN", "starting_structure": "a calculated one from the Open Quantum Materials Database"}, "values": {"plasma_frequency_eV": 3.23, "rms_fermi_velocity_1e5_m_per_s": 3.89, "resistivity_times_mean_free_path_1e-16_ohm_m2": 20.2, "lowest_plasma_frequency_eV": 2.57, "highest_plasma_frequency_eV": 3.52, "resistivity_times_mean_free_path_along_best_axis_1e-16_ohm_m2": 18.1, "resistivity_times_mean_free_path_along_worst_axis_1e-16_ohm_m2": 26.2}, "ground_state": {"method": "r²SCAN", "program": "dft", "energy_above_hull_meV_per_atom": 86, "magnetic_order": "none"}, "notes_on_the_results": {"notes": ["The plasma frequency is 3.52 eV in the ab plane and 2.57 along c, with a root mean square of 3.23. On their own k-mesh, these sums have 0.52 states per eV and atom at the Fermi level.", "The resistivity times λ is 18.1 × 10⁻¹⁶ Ω m² in the ab plane and 26.2 along c, with a harmonic mean of 20.2."]}, "run_times": {"this_property": ["r²SCAN single point with band energies (10 atoms, 256 k-points, bands at 50 k-points): 33 s on 4 vCPUs (AMD EPYC).", "r²SCAN single point with band energies, 4 runs (10 atoms, 256 k-points): from 10 s (bands at 115 k-points) to 24 s (bands at 320 k-points) on 16 vCPUs (AMD EPYC), summing to 69 s.", "BoltzTraP2, band interpolation and Boltzmann transport, 3 runs (10 atoms, 8 bands): from 5 s (50 irreducible k-points) to 7 s (270 irreducible k-points) on 4 vCPUs (Intel Xeon), summing to 18 s.", "Together these used 22 vCPU-minutes."]}}